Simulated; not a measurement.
{"formula": "MnPt", "space_group": "P4/mmm", "property": "dilute substitutional solute", "of": {"solute": "S"}, "method": {"name": "r²SCAN supercell, relaxed in a fixed cell and corrected for its strain", "program": "dft", "known_error": "In pure non-magnetic metals, plain r²SCAN missed 22 measured heats of solution by 0.13 eV on average and up to 0.5, 32 changes of volume by 0.6 Å³ and up to 3.8, with transition metals' the worst, and 18 bindings with a vacancy by 0.07 eV and up to 0.2, and all three heats at saturation were 0.3 to 0.7 eV too high; no compound was checked; no magnet was checked in this functional."}, "notes": ["One atom of S took the place of one of Pt or Mn in an antiferromagnetic supercell of 48 atoms that repeats every 9.3 Å, and the atoms were relaxed in the fixed cell. Each of two unlike sites was calculated.", "No site between the atoms was calculated. Each relaxation kept its starting symmetry, so a lower form with less would have been missed. Zero-point motion and the entropy of vibrations are left out.", "The values leave out spin–orbit coupling.", "The remaining notes are on the crystal's structure and ground state.", "r²SCAN can give a metal moments that are too large, or that the real one lacks, and can choose the wrong order.", "r²SCAN's large moments on Mn made several metals' volumes over 5% too large in our tests."], "values": {"replaces": "Pt", "heat_of_solution_from_its_element_eV": 1.64, "chemical_potential_of_the_replaced_atom_for_that_heat_from_its_element_eV": -1.32, "replaces_at_saturation": "Mn", "heat_of_solution_at_saturation_eV": 2.89, "change_of_volume_Å3_per_solute_atom": 4.5}, "structure": {"cell": {"a": 2.834, "c": 3.659}, "sites": [["Mn", "1a", 0, 0, 0], ["Pt", "1d", 0.5, 0.5, 0.5]], "relaxed_in": "r²SCAN", "starting_structure": "a measured one from the Crystallography Open Database"}, "ground_state": {"method": "r²SCAN", "program": "dft", "energy_above_hull_meV_per_atom": 0, "magnetic_order": "antiferromagnetic"}, "notes_on_the_results": {"notes": ["Its heat of solution on Pt is 1.64 eV, counted from orthorhombic S₈ (space group Fddd). That is for the growth of the host that favours the solute most, with a chemical potential, counted from the element at 0 K, of −1.32 eV for Pt, in equilibrium with solid Mn₃Pt (structure by analogy). It would be 1.89 eV on Mn, in the growth that favours each. At saturation the heat on Mn is 2.89 eV, with chemical potentials, counted from the elements at 0 K, of −1.01 eV for S and −1.23 eV for Mn, in equilibrium with solid Mn₃Pt₅ (structure by analogy) and solid MnS from the Materials Project. The higher that is, the less dissolves.", "Relaxing moves the nearest atoms: 8 Mn by 0.01 Å inwards on average; 4 Pt by 0.08 Å outwards on average. By the cell's stress and the host's bulk modulus, each atom of S would swell the crystal by 4.5 Å³, or 31% of a mean atom's volume. For the fixed cell's strain, 0.01 eV has been taken off its energy there. The S has next to no moment."]}, "run_times": {"this_property": ["Choice of a supercell: 3 s on 16 vCPUs (Intel Xeon).", "r²SCAN single point, 3 runs (4 atoms, 2,592 k-points, spin-polarised): 36 to 39 s each on 4 vCPUs (AMD EPYC), summing to 1.9 min.", "r²SCAN single point, 2 runs (48 atoms, 216 k-points, spin-polarised): 4.0 to 5.1 min each on 16 vCPUs (AMD EPYC).", "r²SCAN relaxation in a fixed cell, 4 runs (48 atoms, 3×3×3 k-mesh, spin-polarised, 4 steps): 68 to 83 s each on 16 vCPUs (AMD EPYC), summing to 5.1 min.", "Together these used 3.9 vCPU-hours.", "Its runs, timed or not, include those on the perfect crystal, but not any shared ones behind its elements' energies and its competing phases."]}}